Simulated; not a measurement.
{"formula": "LiSrLaO3", "space_group": "Pnma", "property": "refractive index and optical absorption", "method": {"name": "r²SCAN by independent particles, moved to HSE06's gap, without excitons, local fields, phonons or spin–orbit coupling", "program": "dft", "known_error": "In our tests on 54 crystals with direct gaps over 1.2 eV, it missed the refractive index measured below the gap by 3% on average, while Abbe numbers were about a quarter too high, and absorption near the edge was often only half the measured."}, "notes": ["r²SCAN misplaces the f levels of La, so the transitions from or to them are unreliable.", "The remaining notes are on the crystal's structure and ground state.", "The gap in r²SCAN is typically 20 to 30% too narrow, by our tests."], "values": {"refractive_index_at_long_wavelengths": 1.94, "electronic_permittivity": 3.77, "refractive_index_at_589_nm": 1.98, "refractive_index_at_589_nm_by_polarisation": {"along a": 1.96, "along b": 1.99, "along c": 1.98}, "birefringence_at_long_wavelengths": 0.024, "birefringence_at_589_nm": 0.025, "abbe_number": 39, "onset_of_direct_absorption_at_1_per_μm_eV": 5.13, "onset_above_band_gap_eV": 0.29, "onset_of_direct_absorption_at_10_per_μm_eV": 5.62, "direct_absorption_at_589_nm_per_μm": 0, "efficiency_of_an_ideal_solar_cell_0.5_μm_thick_by_direct_absorption_percent": 0.0}, "structure": {"cell": {"a": 6.897, "b": 3.582, "c": 13.442}, "sites": [["Li", "4c", 0.1272, 0.25, 0.1358], ["Sr", "4c", 0.0857, 0.25, 0.7183], ["La", "4c", 0.2467, 0.25, 0.4575], ["O", "4c", 0.0051, 0.25, 0.9025], ["O", "4c", 0.1834, 0.25, 0.2783], ["O", "4c", 0.3677, 0.25, 0.0631]], "relaxed_in": "r²SCAN", "starting_structure": "a calculated one from the Open Quantum Materials Database"}, "ground_state": {"method": "r²SCAN", "program": "dft", "energy_above_hull_meV_per_atom": 0, "magnetic_order": "none"}, "notes_on_the_results": {"notes": ["Every transition is moved up by 0.98 eV, which makes the least direct gap 4.83 eV, as in HSE06. That is also its band gap.", "The transition across r²SCAN's least direct gap, at Γ, is forbidden or nearly so: its Kane energy 2|p|²/m is under 0.01 eV. The first transition at that point whose mean Kane energy is 1 eV or more lies 0.31 eV higher.", "Some polarisation reaches 1 per μm at 5.02 eV, and at 5.16 eV all of them do, a spread of 0.14 eV. By axis, it is first reached at 5.02 eV along a, 5.13 eV along b and 5.16 eV along c.", "Up to 12 eV, the mean ε₂, smoothed by 0.1 eV, has peaks of 4.1 at 7.3 eV and 6.3 at 9.9 eV.", "The onsets share the error of HSE06's gap. In our tests on crystals other than halides to which it gave 4 to 6 eV, HSE06 missed 14 measured band gaps by 0.4 eV on average, nearly always too narrow, and 28 edges of absorption by as much, either way."]}, "run_times": {"this_property": ["HSE06 single point with band energies (24 atoms, 24 k-points, bands at 4 k-points): 39 s on 16 vCPUs (Intel Xeon).", "r²SCAN single point with independent-particle optics (24 atoms, 60 k-points, 30-point k-mesh for the optics, 224 bands, k·p interpolation between the k-points): 2.3 min on 4 vCPUs (Intel Xeon).", "r²SCAN single point with independent-particle optics (24 atoms, 60 k-points, 1 k-point for the optics, 110 empty bands): 47 s on 4 vCPUs (Intel Xeon).", "Together these used 23 vCPU-minutes."]}}